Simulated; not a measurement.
{"formula": "CsNa2Be6(BO3)5", "space_group": "C2", "property": "Seebeck coefficient against doping and temperature", "of": {"carriers": "holes"}, "method": {"name": "Boltzmann equation at a constant relaxation time, on r²SCAN's bands with spin–orbit coupling", "program": "The DFT code and BoltzTraP2 26.3.1", "known_error": "In our only tests with gaps over 1 eV in r²SCAN, on three oxides and TiCoSb, whose gaps reach 2.2 eV, it fell short of all 14 measured coefficients, typically by a third. Our checks add no k-points between the lines that a note describes, so a value can occasionally be off by several times what they show, above all where many bands cross near an edge, as in a supercell."}, "notes": ["Each mass is that of one parabolic band with as many holes and the same conductivity or Seebeck coefficient.", "The values without an axis are for grains of all orientations side by side. In so low a symmetry the axes are the conductivity's principal ones, which are found anew at each doping and temperature.", "While one sign of carrier conducts, the coefficient depends on how the relaxation time changes with energy, and not on its length. The second set of values has scattering in proportion to the density of states, which in doped crystals missed measurements by more, nearly always falling short, and sometimes had the wrong sign.", "Doping only moves the Fermi level in the static crystal's bands, which is crude at 10²¹ per cm³. Phonon drag and polarons are left out, and whether the crystal can be so doped or so heated isn't calculated.", "The remaining notes are on the crystal's structure and ground state.", "The gap in r²SCAN is typically 20 to 30% too narrow, by our tests."], "caution": "Some of these results are doubtful; see the notes after them.", "structure": {"cell": {"a": 13.872, "b": 4.418, "c": 10.848, "beta": 103.19}, "sites": [["Cs", "2a", 0, 0.0036, 0], ["Na", "4c", 0.1859, 0.4817, 0.5412], ["Be", "4c", 0.0125, 0.4754, 0.6346], ["Be", "4c", 0.1423, 0.975, 0.7017], ["Be", "4c", 0.2426, 0.4783, 0.0777], ["B", "2b", 0, 0.9692, 0.5], ["B", "4c", 0.1619, 0.4763, 0.8357], ["B", "4c", 0.1661, 0.4908, 0.2758], ["O", "2b", 0, 0.2784, 0.5], ["O", "4c", 0.0538, 0.8116, 0.6011], ["O", "4c", 0.0886, 0.4959, 0.3325], ["O", "4c", 0.1096, 0.3217, 0.7313], ["O", "4c", 0.1553, 0.4941, 0.1478], ["O", "4c", 0.1636, 0.7857, 0.8346], ["O", "4c", 0.2116, 0.3196, 0.9394], ["O", "4c", 0.2386, 0.9826, 0.6422]], "relaxed_in": "r²SCAN", "starting_structure": "a measured one from the Crystallography Open Database"}, "values": {"net_doping_per_cm3": [1e+18, 1e+19, 1e+20, 1e+21], "seebeck_coefficient_microvolt_per_K": {"300 K": [744, 546, 349, 158], "600 K": [805, 606, 408, 210], "900 K": [836, 638, 439, 241]}, "seebeck_coefficient_with_scattering_by_density_of_states_microvolt_per_K": {"300 K": [685, 486, 290, 110], "600 K": [786, 588, 390, 200], "900 K": [836, 638, 440, 246]}, "seebeck_coefficient_by_axis_microvolt_per_K": {"best conducting": {"300 K": [748, 550, 353, 162], "600 K": [801, 603, 404, 205], "900 K": [826, 627, 428, 228]}, "second": {"300 K": [734, 536, 338, 143], "600 K": [800, 602, 403, 207], "900 K": [838, 639, 441, 244]}, "third": {"300 K": [740, 542, 345, 158], "600 K": [835, 637, 439, 247], "900 K": [887, 688, 490, 295]}}, "conductivity_over_relaxation_time_1e18_per_ohm_m_s": {"300 K": [0.0025, 0.025, 0.24, 2.0], "600 K": [0.0014, 0.014, 0.14, 1.3], "900 K": [0.001, 0.01, 0.1, 0.98]}, "conductivity_over_relaxation_time_by_axis_1e18_per_ohm_m_s": {"best conducting": {"300 K": [0.0051, 0.051, 0.5, 4.2], "600 K": [0.0029, 0.029, 0.29, 2.6], "900 K": [0.0021, 0.021, 0.21, 1.9]}, "second": {"300 K": [0.0017, 0.016, 0.16, 1.3], "600 K": [0.00087, 0.0087, 0.086, 0.77], "900 K": [0.00064, 0.0064, 0.063, 0.59]}, "third": {"300 K": [0.00075, 0.0074, 0.073, 0.59], "600 K": [0.00046, 0.0046, 0.046, 0.42], "900 K": [0.00041, 0.0041, 0.041, 0.4]}}, "fermi_level_below_the_valence_band_top_eV": {"300 K": [-0.17, -0.11, -0.05, 0.02], "600 K": [-0.4, -0.28, -0.16, -0.03], "900 K": [-0.64, -0.46, -0.28, -0.1]}, "conductivity_mass_in_electron_masses": {"300 K": [11, 11, 12, 14], "600 K": [20, 20, 20, 22], "900 K": [27, 27, 27, 29]}, "seebeck_mass_in_electron_masses": {"300 K": [7.0, 7.0, 7.0, 6.6], "600 K": [5.6, 5.6, 5.5, 5.2], "900 K": [4.7, 4.7, 4.7, 4.5]}, "highest_power_factor_over_relaxation_time_1e10_W_per_m_K2_s": {"300 K": 5.3, "600 K": 5.6, "900 K": 5.7}, "doping_at_that_power_factor_per_cm3": {"300 K": 7e+20, "600 K": 1e+21, "900 K": 1e+21}, "seebeck_coefficient_at_that_power_factor_microvolt_per_K": {"300 K": 189, "600 K": 210, "900 K": 241}, "gap_of_these_bands_eV": 5.01}, "ground_state": {"method": "r²SCAN", "program": "dft", "energy_above_hull_meV_per_atom": 7, "magnetic_order": "none"}, "notes_on_the_results": {"notes": ["The holes are so heavy that they may hop rather than move in bands, which the calculation assumes.", "The bands have a gap of 5.01 eV, against a gap of 5.01 eV without spin–orbit coupling.", "Within 0.3 eV of their top, the valence bands have maxima at Γ (one valley), at the zone-boundary point k = (0, 0, 0.5) (one valley, 0.07 eV lower) and at the zone-boundary point k = (0, 0, 0.5) (one valley, 0.17 eV lower). Here k is in the reciprocal axes of the conventional cell. Valleys with a barrier of under 15 meV between them count as one. Where two bands cross, the interpolation can make the crossing look like a valley.", "The sums count the calculated bands' states within 1.2 eV of the band edges, with BoltzTraP2's limit on the Fermi function's argument (fd._FD_XMAX) set to 60. For the second set, our script finds the mean squared velocity at each energy in bins of 0.005 meV, on up to eight randomly shifted k-meshes.", "BoltzTraP2 interpolated the bands from 370 k-points that symmetry leaves distinct, and misses further points near the edges by about 1 meV. The crystal's lattice planes lie up to 10.6 Å apart, so each k-point near a band edge was put on a line of 12 across the zone, at right angles to those planes. As a check, the sums were repeated with lines of half as many, and with a Fourier series that is smoother from one line to the next, each time with other random shifts. That changes the given tables of Seebeck coefficients and conductivities by 1% or less, with a coefficient's size taken as at least 86 μV/K and at most 500.", "The highest power factor is sought among the dopings of 10¹⁷ to 10²¹ per cm³ that give the coefficient the carriers' own sign, and leave the Fermi level within 0.5 eV of the gap. At 600 and 900 K it is still rising at one of those limits."]}, "run_times": {"this_property": ["r²SCAN+SOC single point with band energies, 3 runs (29 atoms, 30 k-points): from 34 s (bands at 18 k-points) to 50 s (bands at 65 k-points) on 16 vCPUs, summing to 2.1 min.", "r²SCAN+SOC single point with band energies, 2 runs (29 atoms, 30 k-points, bands at 137 k-points): 1.7 to 3.2 min each on 16 vCPUs (Intel Xeon).", "BoltzTraP2, band interpolation and Boltzmann transport, 3 runs (29 atoms, 22 bands): from 21 s (232 irreducible k-points) to 24 s (370 irreducible k-points) on 4 vCPUs (AMD EPYC), summing to 67 s.", "BoltzTraP2, band interpolation and search for valleys (29 atoms, 22 bands, 102 irreducible k-points): 3 s on 4 vCPUs (Intel Xeon).", "Together these used 1.9 vCPU-hours."]}}